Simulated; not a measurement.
{"formula": "V9Cr3B8", "space_group": "P2/m", "property": "orbital make-up of the electronic states", "method": {"name": "r²SCAN, with Löwdin's projections of the states", "program": "our DFT code", "known_error": "In our tests on 61 crystals, our DFT code and VASP agreed within 0.05 eV on a centre and 1 point on a share nine times in ten, but another choice of orbitals often changes a share by 10 to 60% of itself, and typically moves a centre by 0.1 eV, or by 0.3 for an early metal's d and 0.7 for a metal's p."}, "notes": ["Our DFT code projects the states on free atoms' orbitals, made orthogonal by Löwdin's method, and our own script averages over energy, so counts and shares are approximate.", "A shell's centre is the mean energy of the middle 80% of its filled states, over all its element's atoms, and its marks are the means around their 10% and 90% points. Its count includes its share of the bonds, so a formally empty shell has one too.", "Energies are from the Fermi level, and states are counted down to −17 eV. A shell may have gaps between its marks, so its centre is a mean and needn't be a level. Weight in a distant band can pull a mark far out, and the centre too.", "Densities of states are of both spins, and are converged to about 5%, except beside narrow peaks and in dips. Those at the Fermi level are averaged over about 0.1 eV, so beside a steep edge they take in its tail.", "The rest of the states lies in shells that aren't named, such as most elements' outer s, or in no orbital, as between the atoms. Most metals' empty p shells aren't projected on, so their neighbours' counts and shares take in part of that weight.", "The remaining notes are on the crystal's structure and ground state.", "r²SCAN puts the magnetic metals Cr, Fe and Co too low in energy beside many of their compounds, so one that has been made can seem unstable, most of all where that element is among its competing phases."], "caution": "The crystal's structure or ground state is in some doubt; see the notes after the results.", "structure": {"cell": {"a": 5.636, "b": 2.992, "c": 11.274, "beta": 90}, "sites": [["V", "1a", 0, 0, 0], ["V", "2n", 0.1788, 0.5, 0.3404], ["V", "2n", 0.1806, 0.5, 0.8374], ["V", "2n", 0.3214, 0.5, 0.5889], ["V", "2n", 0.323, 0.5, 0.0907], ["Cr", "1c", 0, 0, 0.5], ["Cr", "2m", 0.4997, 0, 0.2508], ["B", "2m", 0.1124, 0, 0.6925], ["B", "2m", 0.1129, 0, 0.1953], ["B", "2m", 0.3875, 0, 0.4438], ["B", "2m", 0.3884, 0, 0.9435]], "relaxed_in": "r²SCAN", "starting_structure": "a calculated one from the Materials Project"}, "values": {"filled_shells": {"V 3d": {"electrons_per_atom": 3.9, "centre_eV": -2.48, "lower_mark_eV": -5.6, "upper_mark_eV": -0.8}, "Cr 3d": {"electrons_per_atom": 5.1, "centre_eV": -2.24, "lower_mark_eV": -4.8, "upper_mark_eV": -0.8}, "B 2p": {"electrons_per_atom": 2.7, "centre_eV": -3.99, "lower_mark_eV": -7.5, "upper_mark_eV": -1.9}}, "states_at_the_fermi_level_per_eV_per_atom": 0.33, "mean_states_per_eV_per_atom_in_ranges_from_the_fermi_level": {"−1.5 to 0 eV": 0.5, "−0.3 to 0 eV": 0.3, "0 to 0.3 eV": 0.34, "0 to 1.5 eV": 0.64}, "shares_at_the_fermi_level_percent": {"V 3d": 61, "Cr 3d": 28, "B 2p": 8, "the rest": 3}, "states_at_the_fermi_level_per_eV_per_atom_of_its_element": {"V 3d": 0.45, "Cr 3d": 0.62, "B 2p": 0.067}}, "ground_state": {"method": "r²SCAN", "program": "our DFT code", "energy_above_hull_meV_per_atom": 15, "magnetic_order": "ferromagnetic", "kind_of_order_is_decided_in_this_method": false}, "notes_on_the_results": {"notes": ["Within 1.5 eV of the Fermi level the density of states, per eV and atom and averaged over about 0.1 eV, is highest (1.03) at the upper end of that range. Within 1.5 eV of the Fermi level it is lowest (0.28) at −0.35 eV.", "The remaining notes are on the crystal's structure and ground state.", "The magnetic order is undecided, since the lowest states are too close to rank with confidence. DFT often gives a metal weak moments that the real one lacks, so this one's may not be real."]}, "run_times": {"this_property": ["Our DFT code, r²SCAN single point with density of states (20 atoms, 336 k-points, 1,584-point k-mesh for the density of states, spin-polarised): 2.8 min on 16 vCPUs (AMD EPYC)."]}}